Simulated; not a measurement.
{"formula": "Pu3Sb", "space_group": "Pm-3m", "property": "magnetic ground state among collinear orders", "method": {"name": "r²SCAN+rVV10", "program": "dft", "known_error": "On compounds of Ce, Yb and the actinides in our tests, it told rightly whether a magnet has a net moment or is an antiferromagnet in 29 of 41, and gave moments to 30 of 43 that have no magnetic order."}, "notes": ["The moments are spins alone, and a site's is that within a sphere whose radius is about 0.4 of its atom's shortest bond.", "The values with spin–orbit coupling rest on a further run, with no atom moved and the spins started along c. All the others leave it out. A small change in an actinide's spin doesn't show that the coupling matters little.", "The polarisation is averaged over about 0.1 eV.", "A partly filled 5f shell has several states in r²SCAN, and a calculation can end in one that is up to 0.1 eV per atom above the lowest, with another gap and another ranking of the magnetic orders. In our tests, r²SCAN's volumes for metals with moments on plutonium ran from 6% too small to 10% too large.", "The moments on plutonium are the spins alone, without the orbital moment, which opposes the spin and is usually as large or larger. The real moments on plutonium, and their order, may be quite different, and in many such metals they vanish. With five 5f electrons plutonium's real moment is about 1 μB at most, and with six it is zero, so a larger spin here doesn't mean a larger real moment.", "The fillings of the 5f orbitals in these states weren't compared, so some of the difference between them may not be a coupling of the spins.", "DFT can miss strong correlation in the 5f bands of plutonium, so the real states at the Fermi level may be quite different.", "r²SCAN+rVV10 can give a metal moments that are too large, or that the real one lacks, and can choose the wrong order."], "caution": "Some of these results are doubtful; see the notes after them.", "values": {"magnetic_order": "ferromagnetic", "kind_of_order_is_decided_in_this_method": true, "net_moment_μB_per_formula_unit": 18.54, "magnetisation_T": 2.04, "site_moments_μB": {"Pu": 5.63, "Sb": -0.18}, "spin_polarisation_at_fermi_level_percent": 86, "with_spin_orbit": {"sizes_of_spin_moments_μB": {"Pu": 5.4, "Sb": 0.17}, "net_spin_moment_μB_per_formula_unit": 17.85}, "without_it_on_the_same_k_points": {"sizes_of_spin_moments_μB": {"Pu": 5.63, "Sb": 0.18}, "net_spin_moment_μB_per_formula_unit": 18.53}, "list_of_orders": [{"order": "parallel spins", "energy_meV_per_magnetic_atom": 0}, {"order": "spins opposed in 1/4 of the Pu–Pu pairs at 3.35 Å and half of the other Pu–Pu pairs at 4.73 Å", "energy_meV_per_magnetic_atom": 33}, {"order": "spins opposed in 1/3 of the Pu–Pu pairs at 3.35 Å and 1/3 of the other Pu–Pu pairs at 4.73 Å", "energy_meV_per_magnetic_atom": 56}]}, "structure": {"cell": {"a": 4.73}, "sites": [["Pu", "3c", 0, 0.5, 0.5], ["Sb", "1a", 0, 0, 0]], "relaxed_in": "r²SCAN+rVV10", "starting_structure": "a calculated one from the Alexandria database"}, "ground_state": {"method": "r²SCAN+rVV10", "program": "dft", "energy_above_hull_meV_per_atom": 0}, "notes_on_the_results": {"notes": ["By their coarse meshes of k-points, the list's energies can be several meV off.", "This is the lowest state found from six collinear starts. The list's distances and energies, per Pu, are from rougher runs with fewer k-points, on the structure relaxed from parallel spins. With the two compared states relaxed and with the full k-points, the best other state of short period (spins opposed in 1/3 of the Pu–Pu pairs at 3.35 Å and 1/3 of other Pu–Pu at 4.73 Å) lies 32 meV per Pu higher. An order that turns over less often, as with two layers up and two down, or unevenly, as with one spin in four, lies closer to parallel spins, at +21 meV per Pu with the full k-points, but isn't counted as the best other state. The list leaves out further states, from +128 up.", "The best other state, which lay at +56 meV per Pu in the rougher runs, has relaxed into a structure that differs from the ground state's by a strain of up to 2.3% and shifts of up to 0.03 Å. A start with parallel spins that is relaxed from there reaches no clearly lower form.", "Spin–orbit coupling takes the ground state's density of states at the Fermi level from 3.00 to 1.58 per eV per atom. So large a change may come from a sharp peak, and is then unreliable."]}}